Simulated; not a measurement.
{"formula": "AuSn", "space_group": "Cmcm", "property": "orbital make-up of the electronic states", "method": {"name": "r²SCAN, with Löwdin's projections of the states", "program": "our DFT code", "known_error": "In our tests on 61 crystals, our DFT code and VASP agreed within 0.05 eV on a centre and 1 point on a share nine times in ten, but another choice of orbitals often changes a share by 10 to 60% of itself, and typically moves a centre by 0.1 eV, or by 0.3 for an early metal's d and 0.7 for a metal's p."}, "notes": ["Our DFT code projects the states on free atoms' orbitals, made orthogonal by Löwdin's method, and our own script averages over energy, so counts and shares are approximate.", "A shell's centre is the mean energy of the middle 80% of its filled states, over all its element's atoms, and its marks are the means around their 10% and 90% points. Its count includes its share of the bonds, so a formally empty shell has one too.", "Energies are from the Fermi level, and states are counted down to −12 eV, or −17 for Sn 5s and Sn 5p. A shell may have gaps between its marks, so its centre is a mean and needn't be a level. Weight in a distant band can pull a mark far out, and the centre too.", "Densities of states are of both spins, and are converged to about 5%, except beside narrow peaks and in dips. Those at the Fermi level are averaged over about 0.1 eV, so beside a steep edge they take in its tail.", "The rest of the states lies in shells that aren't named, such as most elements' outer s, or in no orbital, as between the atoms. Most metals' empty p shells aren't projected on, so their neighbours' counts and shares take in part of that weight.", "These states are calculated without spin–orbit coupling, which would split Au 5d and Sn 5p."], "structure": {"cell": {"a": 4.032, "b": 10.955, "c": 4.01}, "sites": [["Au", "4c", 0, 0.0989, 0.25], ["Sn", "4c", 0, 0.3562, 0.25]], "relaxed_in": "r²SCAN", "starting_structure": "a calculated one from the Alexandria database"}, "values": {"filled_shells": {"Au 5d": {"electrons_per_atom": 9.6, "centre_eV": -5.0, "lower_mark_eV": -6.2, "upper_mark_eV": -3.6}, "Sn 5s": {"electrons_per_atom": 1.7, "centre_eV": -6.89, "lower_mark_eV": -9.8, "upper_mark_eV": -1.6}, "Sn 5p": {"electrons_per_atom": 2.5, "centre_eV": -3.64, "lower_mark_eV": -7.5, "upper_mark_eV": -0.5}}, "states_at_the_fermi_level_per_eV_per_atom": 0.43, "mean_states_per_eV_per_atom_in_ranges_from_the_fermi_level": {"−1.5 to 0 eV": 0.37, "−0.3 to 0 eV": 0.47, "0 to 0.3 eV": 0.42, "0 to 1.5 eV": 0.39}, "shares_at_the_fermi_level_percent": {"Sn 5p": 58, "Sn 5s": 14, "Au 5d": 13, "the rest": 16}, "states_at_the_fermi_level_per_eV_per_atom_of_its_element": {"Au 5d": 0.11, "Sn 5s": 0.12, "Sn 5p": 0.5}}, "ground_state": {"method": "r²SCAN", "program": "our DFT code", "energy_above_hull_meV_per_atom": 53, "magnetic_order": "none"}, "notes_on_the_results": {"notes": ["Within 1.5 eV of the Fermi level the density of states, per eV and atom and averaged over about 0.1 eV, is highest (0.47) at −0.15 eV. Within 1.5 eV of the Fermi level it is lowest (0.31) at −1.25 eV.", "The remaining notes are on the crystal's structure and ground state.", "The crystal lies 53 meV per atom above another structure of this formula, a measured one (COD 1510301) in space group P6_3/mmc."]}, "run_times": {"this_property": ["Our DFT code, r²SCAN single point with density of states (4 atoms, 9×9×9 k-mesh, 4,624-point k-mesh for the density of states): 23 s on 16 vCPUs (Intel Xeon)."]}}